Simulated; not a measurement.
{"formula": "La6PdAg", "space_group": "I4/mmm", "property": "magnetic ground state among collinear orders", "method": {"name": "r²SCAN", "program": "dft", "known_error": "On metals with no moment on V to Ni or in an f shell in our tests, it told rightly whether a magnet has a net moment or is an antiferromagnet in 4 of 7, gave moments to 7 of 18 that have no magnetic order, and made weak magnets' moments several times too large. Its competing phases and elements may have used any of our builds. Put on one zero, their energies agreed within 0.13 meV per atom in nine of ten, but about one magnetic run in fifty ended in another state."}, "notes": ["The moments are spins alone, and a site's is that within a sphere whose radius is about 0.4 of its atom's shortest bond.", "A label such as La2 counts that element's sites, in the structure's order.", "r²SCAN can give a metal moments that are too large, or that the real one lacks, and can choose the wrong order."], "caution": "Some of these results are doubtful; see the notes after them.", "values": {"magnetic_order": "antiferromagnetic", "kind_of_order_is_decided_in_this_method": true, "net_moment_μB_per_formula_unit": 0.0, "site_moments_μB": {"La2": [0.29, -0.29]}, "list_of_orders": [{"order": "the ground state's order (spins opposed in all of the La2–La2 pairs at 3.59 Å and all at 5.11 Å)", "energy_meV_per_magnetic_atom": -39}, {"order": "spins opposed in none of the La2–La2 pairs at 3.59 Å, half of the La1–La2 pairs at 3.66 Å and none at 3.75 Å", "energy_meV_per_magnetic_atom": -2.3}, {"order": "parallel spins (0.3 μB on only 1/3 of the La)", "energy_meV_per_magnetic_atom": 0}]}, "structure": {"cell": {"a": 5.37, "c": 17.778}, "sites": [["La", "4e", 0, 0, 0.25], ["La", "8g", 0, 0.5, 0.1018], ["Pd", "2a", 0, 0, 0], ["Ag", "2b", 0, 0, 0.5]], "relaxed_in": "r²SCAN", "starting_structure": "a calculated one from the Alexandria database"}, "ground_state": {"method": "r²SCAN", "program": "dft", "energy_above_hull_meV_per_atom": 43}, "notes_on_the_results": {"notes": ["By their coarse meshes of k-points, the list's energies can be several meV off.", "Spins are opposed in all of the La2–La2 pairs at 3.62 Å and in none at 3.80 Å. The spins form alternating (001) layers, 3.6 to 5.3 Å apart.", "This is the lowest state found from nine collinear starts. The list's distances and energies, per magnetic atom, are from rougher runs with fewer k-points, on the structure relaxed from parallel spins. With the two compared states relaxed and with the full k-points, this state lies 47 meV per magnetic atom below parallel spins. The list leaves out further states, from +0.5 up. The atoms that count as magnetic here are 2/3 of the La."]}}